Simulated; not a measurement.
{"formula": "CsRb2KCl4", "space_group": "P2/m", "property": "Bader charges", "method": {"name": "r²SCAN+rVV10, with Bader's analysis of the density", "program": "our DFT code", "known_error": "In our tests on over 100 crystals, our DFT code's and VASP's mean charges of an element differed by 0.01 e in the median, and by about 0.3 e at most, in perchlorates, where our DFT code's match a calculation with all the electrons."}, "notes": ["A Bader charge is not an oxidation state: in a salt it's usually smaller, and in an alloy it also counts how the atoms share the space.", "Our own script averages the atoms' charges, and gives any maximum of the density on a bond between two like atoms of a non-metal or metalloid to those atoms.", "The remaining notes are on the crystal's structure and ground state.", "The gap of a halide in r²SCAN+rVV10 is typically 25 to 35% too narrow, by our tests."], "values": {"mean_charges_e": {"Cs": 0.84, "Rb": 0.85, "K": 0.87, "Cl": -0.85}, "mean_basin_volumes_Å3": {"Cs": 38.1, "Rb": 29.0, "K": 23.1, "Cl": 40.0}}, "structure": {"cell": {"a": 8.042, "b": 4.643, "c": 8.094, "beta": 109.34}, "sites": [["Cs", "1a", 0, 0, 0], ["Rb", "1e", 0.5, 0.5, 0], ["Rb", "1g", 0.5, 0, 0.5], ["K", "1f", 0, 0.5, 0.5], ["Cl", "2m", 0.247, 0, 0.7363], ["Cl", "2n", 0.2566, 0.5, 0.2663]], "relaxed_in": "r²SCAN+rVV10", "starting_structure": "a calculated one from the Alexandria database"}, "ground_state": {"method": "r²SCAN+rVV10", "program": "our DFT code", "energy_above_hull_meV_per_atom": 28, "magnetic_order": "none"}, "notes_on_the_results": {"notes": ["The basins leave out 2% of the cell, where the density is under 0.001 electrons per bohr³."]}, "run_times": {"this_property": ["Our DFT code, r²SCAN+rVV10 single point with Bader charges (8 atoms, 128 k-points): 31 s on 4 vCPUs (Intel Xeon)."]}}